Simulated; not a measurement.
{"formula": "Y7PdBr12", "space_group": "R-3", "property": "relaxed structure and formation energy", "method": {"name": "r²SCAN+rVV10", "program": "dft"}, "notes": ["A learned potential took the relaxation's first steps, and DFT finished it. No distortion of lower symmetry was looked for, except any that an order of spins or orbitals brings, so the crystal may be unstable against one.", "The hull is built from a list of measured and predicted phases of these elements, in the same method. Most of those were relaxed by a learned potential and then loosely by DFT, which in a few left the potential's cell as it was.", "In our tests the cohesive energies of 22 transition metals missed by 0.4 eV per atom on average, and a compound carries its elements' errors in proportion.", "A label such as Y1 counts that element's sites, in the structure's order.", "Our list of phases has no other structure of this formula, so none was compared.", "Its gap is called direct or indirect in the zone of the magnetic cell, which is twice as large as the crystal's primitive cell and folds its bands.", "r²SCAN+rVV10 can choose the wrong magnetic order, or give one to a crystal that really has none."], "caution": "Some of these results are doubtful; see the notes after them.", "structure": {"cell": {"a": 14.602, "c": 9.871}, "sites": [["Y", "3a", 0, 0, 0], ["Y", "18f", 0.0455, 0.1672, 0.3423], ["Pd", "3b", 0, 0, 0.5], ["Br", "18f", 0.0208, 0.5873, 0.161], ["Br", "18f", 0.0509, 0.1849, 0.8449]], "relaxed_in": "r²SCAN+rVV10", "before_relaxation": {"source": "a guess, made by putting other elements into a known structure and scaling its cell", "space_group": "R-3", "cell": {"a": 15.058, "c": 9.839}, "sites": [["Y", "3a", 0, 0, 0], ["Y", "18f", 0.0408, 0.1662, 0.3336], ["Pd", "3b", 0, 0, 0.5], ["Br", "18f", 0.0294, 0.5852, 0.1597], ["Br", "18f", 0.0459, 0.1836, 0.848]]}}, "values": {"formation_energy_eV_per_atom": -1.814, "energy_above_hull_meV_per_atom": 23, "cohesive_energy_eV_per_atom": 4.45, "band_gap_eV": 0.24, "gap_is_direct": false, "least_direct_gap_eV": 0.33, "density_g_per_cm3": 4.61, "volume_Å3_per_atom": 30.38, "magnetic_order": "antiferromagnetic", "kind_of_order_is_decided_in_this_method": true, "net_moment_μB_per_formula_unit": 0.0, "dimensions_of_bonding": 3, "is_polar": false, "nearest_neighbours_Å": {"Y–Pd": 2.68, "Y–Br": 2.86}, "neighbours": {"Y1": "6 Br at 2.86 Å [YBr₆ octahedron, angles 86 to 94°]", "Y2": "1 Pd at 2.68 Å and 5 Br at 2.91 to 2.96 Å", "Pd": "6 Y at 2.68 Å [octahedron]", "Br1": "3 Y (1 at 2.91, 1 at 2.93 and 1 at 2.95 Å)", "Br2": "3 Y (1 at 2.86, 1 at 2.95 and 1 at 2.96 Å)"}, "shortest_distances_of_other_pairs_Å": {"Y–Y": 3.79}, "lowest_mixture_of_other_formulas": [{"formula": "YBr2", "space_group": "P6_3/mmc", "share_of_atoms": 0.9, "formation_energy_eV_per_atom": -1.941, "structure_is_by_analogy": true}, {"formula": "YPd", "space_group": "Cmcm", "share_of_atoms": 0.1, "formation_energy_eV_per_atom": -0.905, "structure_is_from": "the Materials Project"}], "energy_above_that_mixture_meV_per_atom": 23}, "notes_on_the_results": {"notes": ["Through its 6 Br, Y1 shares edges with 6 Y. Through its 5 Br, Y2 shares edges with 2 Y, and corners with 6 Y (Y–Br–Y 80 to 177°). That count leaves out Pd.", "The formation energy is relative to hcp Y (ferromagnetic in r²SCAN+rVV10, unlike the real metal; the moments lower that metal by about 40 meV per Y atom), fcc Pd (ferromagnetic in r²SCAN+rVV10, unlike the real metal; the moments lower that metal by about 10 meV per Pd atom) and solid Br₂.", "In r²SCAN+rVV10, a gap as narrow as this crystal's is often half the real one, or less."], "on_the_method": {"known_error": "On compounds with a large volume per atom in our tests, it missed measured formation enthalpies by 0.06 eV per atom and volumes by 1.7% on average. Its competing phases and elements may have used any of our builds. Put on one zero, their energies agreed within 0.13 meV per atom in nine of ten, but about one magnetic run in fifty ended in another state."}}, "run_times": {"relaxation_and_ground_state": ["The learned potential PET-MAD, first guess at the structure, which DFT may not use (20 atoms): 12 s on 4 vCPUs (Intel Xeon).", "r²SCAN+rVV10 single point, 8 runs (spin-polarised): from 11 s (20 atoms, 28 k-points, light settings) to 68 s (40 atoms, 81 k-points) on 16 vCPUs, summing to 3.2 min.", "r²SCAN+rVV10 single point (20 atoms, 28 k-points, light settings): 18 s on 4 vCPUs (Intel Xeon).", "r²SCAN+rVV10 relaxation, 2 runs (20 atoms, spin-polarised): 11 s (28 k-points, 6 steps) and 24 s (4×4×4 k-mesh, 2 steps) on 16 vCPUs.", "r²SCAN+rVV10 single point with band energies, 3 runs (40 atoms, 81 k-points, spin-polarised): from 82 s (bands at 19 k-points) to 3.0 min (bands at 35 k-points) on 16 vCPUs (Intel Xeon), summing to 7.0 min.", "Together these used 2.9 vCPU-hours."]}}